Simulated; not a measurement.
{"material": "amorphous B₀.₇Sr₀.₃O₁.₃₅ on 4H-SiC", "family": "amorphous insulators on GaN and silicon carbide", "design": {"channel": "4H-SiC", "host": "B", "guest": "Sr", "share": 0.3, "nitrogen": 0}, "what": "one periodic stack of amorphous B₀.₇Sr₀.₃O₁.₃₅ and 4H-SiC(0001), with two interfaces", "formula": "Sr15B34C120H24O78Si120", "method": "Quenched from the melt with the learned potential PET-MAD, and partly relaxed in r²SCAN with the channel's inner planes held. The barriers use this stack's line-up, HSE06 edges for the channel, and dielectric-dependent PBE0 edges for the vibrating glass. The channel is two mirrored halves, whose backs are capped with hydrogen and face each other across a gap.", "check_against_measurements": {"summary": "Barriers for holes were compared with 18 photoemission values from three groups, mostly of simple oxides on GaN. A change of insulator within one group's values was 0.63 eV off, against 1.03 eV for predicting no change, but among the metal oxides alone it was hardly better than predicting no change. Barriers for electrons failed the same check (1.6 eV off, no better than no change), and oxynitrides, the interface's own dipole and the other properties are unchecked.", "properties": {"barrier for holes": {"bar": "missed, with an error in a change of 0.63 eV, where 0.5 was allowed and predicting no change gives 1.03", "least_change_taken_as_resolved": "0.65 eV"}}, "failed": {"barrier for electrons": "an error in a change of 1.63 eV, against a bar of 0.50 and 1.60 for predicting no change"}}, "known_limit": "Against 12 measured cases on GaN and SiC, ten of this method's conduction edges were within about 0.8 eV, as often high as low. MgO's was about 3 eV too low, and that of an oxide of Al and Ti 1.5 eV too high. So a change in the barrier for electrons between insulators was no better than predicting none.", "caveats": ["By our own rule, a cell is partly crystallised if its cations' strongest Bragg peak is over half a perfect crystal's. Glassy ones have 0.15 to 0.4 of it, and some lie between.", "The hybrid's gaps of these glasses can miss those of real films by about 2 eV either way. Silica's is 9.9 eV against a measured 8.9 (Afanas'ev and Stesmans, 2000), and MgO's barriers on GaN are 2.3 eV for holes and 0.1 for electrons, against a measured 1.2 and 2.8 (Supardan and colleagues, 2019)."], "quench_ps": 13.8, "partly_crystallised": false, "strongest_bragg_peak_of_the_cations": 0.152, "barriers_ev": {"electrons": 2.497, "holes": 2.295}, "r2scan_gap_at_one_k_point_ev": 1.14, "largest_force_left_ev_angstrom": 0.085, "structure_from_learned_potential": {"lattice_angstrom": [[9.228, 5.328, 0.0], [-9.228, 5.328, 0.0], [0.0, 0.0, 49.082]], "sites_fractional": [["Si", 0.0004, 0.5001, 0.5523], ["Si", 0.1718, 0.8427, 0.5598], ["Si", 0.0024, 0.0088, 0.5589], ["Si", 0.1676, 0.3296, 0.5576], ["Si", 0.34, 0.663, 0.5595], ["Si", 0.3325, 0.1608, 0.5582], ["Si", 0.4969, 0.5001, 0.5586], ["Si", 0.6695, 0.836, 0.558], ["Si", 0.5058, 0.0031, 0.5573], ["Si", 0.6638, 0.3245, 0.5588], ["Si", 0.8322, 0.6693, 0.5597], ["Si", 0.8255, 0.1661, 0.558], ["C", 0.17, 0.6695, 0.5484], ["C", 0.3361, 0.9991, 0.5447], ["C", 0.1693, 0.1664, 0.5446], ["C", 0.3309, 0.4969, 0.5449], ["C", 0.5002, 0.8317, 0.5457], ["C", 0.5, 0.3331, 0.547], ["C", 0.666, 0.6661, 0.5458], ["C", 0.8348, 0.0033, 0.5455], ["C", 0.6667, 0.1675, 0.5429], ["C", 0.832, 0.4995, 0.5469], ["C", 0.0008, 0.8368, 0.5473], ["C", 0.9998, 0.3324, 0.546], ["Si", 0.1682, 0.6681, 0.5072], ["Si", 0.3338, 0.0002, 0.5068], ["Si", 0.1674, 0.1664, 0.5067], ["Si", 0.3333, 0.4994, 0.5068], ["Si", 0.5002, 0.8329, 0.5072], ["Si", 0.4996, 0.3328, 0.5076], ["Si", 0.6666, 0.6667, 0.5073], ["Si", 0.8333, 0.0004, 0.5071], ["Si", 0.6662, 0.1665, 0.506], ["Si", 0.8323, 0.4996, 0.5069], ["Si", 0.0001, 0.8347, 0.5078], ["Si", 0.9996, 0.3326, 0.5065], ["C", 0.1667, 0.5, 0.4943], ["C", 0.3333, 0.8333, 0.4943], ["C", 0.1667, 1.0, 0.4943], ["C", 0.3333, 0.3333, 0.4943], ["C", 0.5, 0.6667, 0.4943], ["C", 0.5, 0.1667, 0.4943], ["C", 0.6667, 0.5, 0.4943], ["C", 0.8333, 0.8333, 0.4943], ["C", 0.6667, 1.0, 0.4943], ["C", 0.8333, 0.3333, 0.4943], ["C", 0.0, 0.6667, 0.4943], ["C", 0.0, 0.1667, 0.4943], ["Si", 0.1667, 0.5, 0.4557], ["Si", 0.3333, 0.8333, 0.4557], ["Si", 0.1667, 1.0, 0.4557], ["Si", 0.3333, 0.3333, 0.4557], ["Si", 0.5, 0.6667, 0.4557], ["Si", 0.5, 0.1667, 0.4557], ["Si", 0.6667, 0.5, 0.4557], ["Si", 0.8333, 0.8333, 0.4557], ["Si", 0.6667, 1.0, 0.4557], ["Si", 0.8333, 0.3333, 0.4557], ["Si", 0.0, 0.6667, 0.4557], ["Si", 0.0, 0.1667, 0.4557], ["C", 0.1667, 0.6667, 0.4429], ["C", 0.3333, 0.0, 0.4429], ["C", 0.1667, 0.1667, 0.4429], ["C", 0.3333, 0.5, 0.4429], ["C", 0.5, 0.8333, 0.4429], ["C", 0.5, 0.3333, 0.4429], ["C", 0.6667, 0.6667, 0.4429], ["C", 0.8333, 0.0, 0.4429], ["C", 0.6667, 0.1667, 0.4429], ["C", 0.8333, 0.5, 0.4429], ["C", 0.0, 0.8333, 0.4429], ["C", 0.0, 0.3333, 0.4429], ["Si", 0.1667, 0.6667, 0.4044], ["Si", 0.3333, 0.0, 0.4044], ["Si", 0.1667, 0.1667, 0.4044], ["Si", 0.3333, 0.5, 0.4044], ["Si", 0.5, 0.8333, 0.4044], ["Si", 0.5, 0.3333, 0.4044], ["Si", 0.6667, 0.6667, 0.4044], ["Si", 0.8333, 0.0, 0.4044], ["Si", 0.6667, 0.1667, 0.4044], ["Si", 0.8333, 0.5, 0.4044], ["Si", 0.0, 0.8333, 0.4044], ["Si", 0.0, 0.3333, 0.4044], ["C", 1.0, 0.5, 0.3917], ["C", 0.1667, 0.8333, 0.3917], ["C", 0.0, 0.0, 0.3917], ["C", 0.1667, 0.3333, 0.3917], ["C", 0.3333, 0.6667, 0.3917], ["C", 0.3333, 0.1667, 0.3917], ["C", 0.5, 0.5, 0.3917], ["C", 0.6667, 0.8333, 0.3917], ["C", 0.5, 1.0, 0.3917], ["C", 0.6667, 0.3333, 0.3917], ["C", 0.8333, 0.6667, 0.3917], ["C", 0.8333, 0.1667, 0.3917], ["Si", 1.0, 0.5, 0.3531], ["Si", 0.1667, 0.8333, 0.3531], ["Si", 0.0, 0.0, 0.3531], ["Si", 0.1667, 0.3333, 0.3531], ["Si", 0.3333, 0.6667, 0.3531], ["Si", 0.3333, 0.1667, 0.3531], ["Si", 0.5, 0.5, 0.3531], ["Si", 0.6667, 0.8333, 0.3531], ["Si", 0.5, 1.0, 0.3531], ["Si", 0.6667, 0.3333, 0.3531], ["Si", 0.8333, 0.6667, 0.3531], ["Si", 0.8333, 0.1667, 0.3531], ["C", 0.1667, 0.6667, 0.3403], ["C", 0.3333, 0.0, 0.3403], ["C", 0.1667, 0.1667, 0.3403], ["C", 0.3333, 0.5, 0.3403], ["C", 0.5, 0.8333, 0.3403], ["C", 0.5, 0.3333, 0.3403], ["C", 0.6667, 0.6667, 0.3403], ["C", 0.8333, 0.0, 0.3403], ["C", 0.6667, 0.1667, 0.3403], ["C", 0.8333, 0.5, 0.3403], ["C", 0.0, 0.8333, 0.3403], ["C", 0.0, 0.3333, 0.3403], ["H", 0.1667, 0.6667, 0.3185], ["H", 0.3333, 0.0, 0.3185], ["H", 0.1667, 0.1667, 0.3185], ["H", 0.3333, 0.5, 0.3185], ["H", 0.5, 0.8333, 0.3185], ["H", 0.5, 0.3333, 0.3185], ["H", 0.6667, 0.6667, 0.3185], ["H", 0.8333, 0.0, 0.3185], ["H", 0.6667, 0.1667, 0.3185], ["H", 0.8333, 0.5, 0.3185], ["H", 0.0, 0.8333, 0.3185], ["H", 0.0, 0.3333, 0.3185], ["Si", 0.0034, 0.4978, 0.0001], ["Si", 0.1707, 0.8378, 0.0003], ["Si", 0.9939, 0.9961, 0.9968], ["Si", 0.1637, 0.3355, 0.0001], ["Si", 0.3394, 0.6736, 0.9996], ["Si", 0.3333, 0.161, 0.9996], ["Si", 0.5027, 0.4989, 0.9995], ["Si", 0.6613, 0.8361, 0.0004], ["Si", 0.4963, 0.0028, 0.0024], ["Si", 0.6667, 0.3368, 0.9988], ["Si", 0.8285, 0.6622, 0.0001], ["Si", 0.8331, 0.1696, 0.9988], ["C", 0.1691, 0.6682, 0.0118], ["C", 0.3307, 0.0003, 0.0151], ["C", 0.1653, 0.166, 0.0104], ["C", 0.3352, 0.5022, 0.0113], ["C", 0.499, 0.8364, 0.0142], ["C", 0.4982, 0.3314, 0.0125], ["C", 0.6648, 0.6684, 0.0126], ["C", 0.8313, 0.0001, 0.0119], ["C", 0.6663, 0.1702, 0.0121], ["C", 0.8356, 0.4994, 0.0125], ["C", 0.9982, 0.8313, 0.0113], ["C", 0.9999, 0.333, 0.0138], ["Si", 0.1672, 0.6671, 0.051], ["Si", 0.3328, 0.0003, 0.0523], ["Si", 0.1661, 0.1662, 0.0503], ["Si", 0.3339, 0.5005, 0.0508], ["Si", 0.4998, 0.8337, 0.052], ["Si", 0.4995, 0.3325, 0.051], ["Si", 0.6664, 0.6672, 0.0512], ["Si", 0.8332, 0.0001, 0.0507], ["Si", 0.667, 0.168, 0.0509], ["Si", 0.8338, 0.4995, 0.0511], ["Si", 0.9995, 0.8331, 0.0506], ["Si", 0.9997, 0.3329, 0.0516], ["C", 0.1667, 0.5, 0.064], ["C", 0.3333, 0.8333, 0.064], ["C", 0.1667, 1.0, 0.064], ["C", 0.3333, 0.3333, 0.064], ["C", 0.5, 0.6667, 0.064], ["C", 0.5, 0.1667, 0.064], ["C", 0.6667, 0.5, 0.064], ["C", 0.8333, 0.8333, 0.064], ["C", 0.6667, 1.0, 0.064], ["C", 0.8333, 0.3333, 0.064], ["C", 0.0, 0.6667, 0.064], ["C", 0.0, 0.1667, 0.064], ["Si", 0.1667, 0.5, 0.1026], ["Si", 0.3333, 0.8333, 0.1026], ["Si", 0.1667, 1.0, 0.1026], ["Si", 0.3333, 0.3333, 0.1026], ["Si", 0.5, 0.6667, 0.1026], ["Si", 0.5, 0.1667, 0.1026], ["Si", 0.6667, 0.5, 0.1026], ["Si", 0.8333, 0.8333, 0.1026], ["Si", 0.6667, 1.0, 0.1026], ["Si", 0.8333, 0.3333, 0.1026], ["Si", 0.0, 0.6667, 0.1026], ["Si", 0.0, 0.1667, 0.1026], ["C", 0.1667, 0.6667, 0.1154], ["C", 0.3333, 0.0, 0.1154], ["C", 0.1667, 0.1667, 0.1154], ["C", 0.3333, 0.5, 0.1154], ["C", 0.5, 0.8333, 0.1154], ["C", 0.5, 0.3333, 0.1154], ["C", 0.6667, 0.6667, 0.1154], ["C", 0.8333, 0.0, 0.1154], ["C", 0.6667, 0.1667, 0.1154], ["C", 0.8333, 0.5, 0.1154], ["C", 0.0, 0.8333, 0.1154], ["C", 0.0, 0.3333, 0.1154], ["Si", 0.1667, 0.6667, 0.1539], ["Si", 0.3333, 0.0, 0.1539], ["Si", 0.1667, 0.1667, 0.1539], ["Si", 0.3333, 0.5, 0.1539], ["Si", 0.5, 0.8333, 0.1539], ["Si", 0.5, 0.3333, 0.1539], ["Si", 0.6667, 0.6667, 0.1539], ["Si", 0.8333, 0.0, 0.1539], ["Si", 0.6667, 0.1667, 0.1539], ["Si", 0.8333, 0.5, 0.1539], ["Si", 0.0, 0.8333, 0.1539], ["Si", 0.0, 0.3333, 0.1539], ["C", 1.0, 0.5, 0.1666], ["C", 0.1667, 0.8333, 0.1666], ["C", 0.0, 0.0, 0.1666], ["C", 0.1667, 0.3333, 0.1666], ["C", 0.3333, 0.6667, 0.1666], ["C", 0.3333, 0.1667, 0.1666], ["C", 0.5, 0.5, 0.1666], ["C", 0.6667, 0.8333, 0.1666], ["C", 0.5, 1.0, 0.1666], ["C", 0.6667, 0.3333, 0.1666], ["C", 0.8333, 0.6667, 0.1666], ["C", 0.8333, 0.1667, 0.1666], ["Si", 1.0, 0.5, 0.2052], ["Si", 0.1667, 0.8333, 0.2052], ["Si", 0.0, 0.0, 0.2052], ["Si", 0.1667, 0.3333, 0.2052], ["Si", 0.3333, 0.6667, 0.2052], ["Si", 0.3333, 0.1667, 0.2052], ["Si", 0.5, 0.5, 0.2052], ["Si", 0.6667, 0.8333, 0.2052], ["Si", 0.5, 1.0, 0.2052], ["Si", 0.6667, 0.3333, 0.2052], ["Si", 0.8333, 0.6667, 0.2052], ["Si", 0.8333, 0.1667, 0.2052], ["C", 0.1667, 0.6667, 0.218], ["C", 0.3333, 0.0, 0.218], ["C", 0.1667, 0.1667, 0.218], ["C", 0.3333, 0.5, 0.218], ["C", 0.5, 0.8333, 0.218], ["C", 0.5, 0.3333, 0.218], ["C", 0.6667, 0.6667, 0.218], ["C", 0.8333, 0.0, 0.218], ["C", 0.6667, 0.1667, 0.218], ["C", 0.8333, 0.5, 0.218], ["C", 0.0, 0.8333, 0.218], ["C", 0.0, 0.3333, 0.218], ["H", 0.1667, 0.6667, 0.2398], ["H", 0.3333, 0.0, 0.2398], ["H", 0.1667, 0.1667, 0.2398], ["H", 0.3333, 0.5, 0.2398], ["H", 0.5, 0.8333, 0.2398], ["H", 0.5, 0.3333, 0.2398], ["H", 0.6667, 0.6667, 0.2398], ["H", 0.8333, 0.0, 0.2398], ["H", 0.6667, 0.1667, 0.2398], ["H", 0.8333, 0.5, 0.2398], ["H", 0.0, 0.8333, 0.2398], ["H", 0.0, 0.3333, 0.2398], ["O", 0.5932, 0.2459, 0.7885], ["O", 0.0148, 0.9773, 0.7124], ["O", 0.1061, 0.184, 0.6326], ["O", 0.356, 0.6453, 0.592], ["B", 0.2695, 0.002, 0.6075], ["O", 0.5911, 0.6318, 0.8605], ["O", 0.3871, 0.7168, 0.7013], ["O", 0.3528, 0.7949, 0.8599], ["B", 0.3605, 0.2748, 0.8056], ["O", 0.5355, 0.029, 0.5895], ["O", 0.1562, 0.3535, 0.9662], ["O", 0.8151, 0.7426, 0.6935], ["O", 0.6297, 0.8419, 0.9668], ["Sr", 0.3205, 0.3025, 0.9323], ["B", 0.0002, 0.0293, 0.8897], ["Sr", 0.6086, 0.8636, 0.8734], ["Sr", 0.5942, 0.7532, 0.6702], ["B", 0.0886, 0.1788, 0.6054], ["B", 0.6259, 0.0199, 0.6417], ["B", 0.3398, 0.9916, 0.9578], ["B", 0.88, 0.5363, 0.797], ["O", 0.094, 0.0554, 0.9081], ["B", 0.7276, 0.8667, 0.6168], ["Sr", 0.2858, 0.8642, 0.6752], ["B", 0.1792, 0.429, 0.7571], ["O", 0.0929, 0.2952, 0.7528], ["O", 0.6521, 0.1499, 0.6298], ["O", 0.3845, 0.2386, 0.8868], ["Sr", 0.8014, 0.509, 0.6792], ["O", 0.9088, 0.4358, 0.7932], ["Sr", 0.4944, 0.2963, 0.6308], ["Sr", 0.8468, 0.7445, 0.8452], ["O", 0.8487, 0.6335, 0.801], ["B", 0.4112, 0.4045, 0.6799], ["O", 0.5309, 0.9489, 0.661], ["B", 0.1337, 0.2102, 0.8322], ["O", 0.496, 0.5477, 0.9049], ["O", 0.8693, 0.2922, 0.8935], ["O", 0.4681, 0.9954, 0.9696], ["B", 0.4857, 0.5379, 0.8762], ["O", 0.526, 0.4934, 0.9662], ["O", 0.0139, 0.0459, 0.5919], ["B", 0.4965, 0.8077, 0.9547], ["O", 0.7746, 0.7806, 0.6286], ["O", 0.337, 0.1298, 0.9661], ["B", 0.3147, 0.2823, 0.8696], ["O", 0.265, 0.5624, 0.7597], ["O", 0.1781, 0.4791, 0.6971], ["O", 0.4099, 0.307, 0.7788], ["O", 0.1535, 0.3081, 0.5907], ["O", 0.1254, 0.9038, 0.8274], ["O", 0.3556, 0.0258, 0.7176], ["Sr", 0.8115, 0.2333, 0.759], ["B", 0.5083, 0.2669, 0.7701], ["O", 0.7121, 0.8813, 0.8271], ["B", 0.7759, 0.6563, 0.6189], ["O", 0.8982, 0.4603, 0.7262], ["O", 0.8837, 0.9859, 0.8769], ["O", 0.7978, 0.6324, 0.9671], ["B", 0.165, 0.2991, 0.6512], ["B", 0.5673, 0.2439, 0.8174], ["O", 0.8289, 0.6662, 0.5922], ["O", 0.9979, 0.5472, 0.9055], ["O", 0.1898, 0.1796, 0.8563], ["O", 0.5083, 0.8673, 0.9287], ["B", 0.4276, 0.5858, 0.6074], ["Sr", 0.2644, 0.9746, 0.8737], ["O", 0.3689, 0.7007, 0.9659], ["O", 0.7327, 0.7559, 0.9156], ["B", 0.9158, 0.8586, 0.7037], ["O", 0.649, 0.2355, 0.8363], ["B", 0.6667, 0.4973, 0.9567], ["O", 0.0034, 0.1881, 0.8295], ["B", 0.7217, 0.9454, 0.805], ["B", 0.0124, 0.5835, 0.7269], ["O", 0.2106, 0.9674, 0.7788], ["B", 0.6391, 0.6159, 0.9164], ["B", 0.2488, 0.6729, 0.8525], ["O", 0.7363, 0.5425, 0.6344], ["O", 0.6778, 0.8422, 0.5906], ["Sr", 0.9136, 0.339, 0.8422], ["O", 0.1158, 0.712, 0.7265], ["O", 0.3197, 0.1353, 0.5914], ["O", 0.6585, 0.2935, 0.5914], ["O", 0.6666, 0.5073, 0.9271], ["O", 0.666, 0.3675, 0.9658], ["O", 0.5259, 0.3877, 0.6777], ["O", 0.5023, 0.2409, 0.7428], ["B", 0.1658, 0.9342, 0.803], ["O", 0.9789, 0.9803, 0.9643], ["O", 0.192, 0.8716, 0.5925], ["B", 0.324, 0.5721, 0.6992], ["O", 0.0562, 0.3801, 0.9263], ["O", 0.7162, 0.9618, 0.6336], ["O", 0.7219, 0.0015, 0.7825], ["O", 0.1454, 0.5557, 0.8448], ["O", 0.418, 0.5156, 0.6962], ["O", 0.0243, 0.7591, 0.8844], ["Sr", 0.2131, 0.1329, 0.7419], ["B", 0.9681, 0.4042, 0.9078], ["O", 0.4809, 0.5053, 0.5918], ["O", 0.2001, 0.8655, 0.9671], ["Sr", 0.3642, 0.8155, 0.7451], ["O", 0.2861, 0.3142, 0.6644], ["O", 0.2973, 0.0138, 0.6334], ["O", 0.3533, 0.9823, 0.9285], ["O", 0.5301, 0.0329, 0.8948], ["O", 0.5819, 0.0679, 0.7361], ["O", 0.8497, 0.5282, 0.8663], ["Sr", 0.822, 0.0235, 0.9338], ["B", 0.1072, 0.4804, 0.6729], ["O", 0.0239, 0.4878, 0.9667], ["B", 0.9562, 0.6104, 0.8842], ["B", 0.0689, 0.4025, 0.9537], ["B", 0.4842, 0.1071, 0.7305], ["O", 0.0979, 0.3781, 0.6536], ["O", 0.231, 0.2618, 0.8099], ["Sr", 0.6471, 0.3079, 0.8881], ["Sr", 0.987, 0.7912, 0.9341], ["B", 0.4654, 0.9649, 0.9179], ["O", 0.8022, 0.1737, 0.5903], ["B", 0.6654, 0.1601, 0.6008], ["O", 0.4399, 0.2471, 0.8241], ["O", 0.3554, 0.4255, 0.866], ["O", 0.0542, 0.5679, 0.6688], ["O", 0.8415, 0.1843, 0.9666], ["O", 0.4493, 0.6001, 0.6335]]}, "structure_after_r2scan": {"lattice_angstrom": [[9.228, 5.328, 0.0], [-9.228, 5.328, 0.0], [0.0, 0.0, 49.082]], "sites_fractional": [["Si", 0.9994, 0.4999, 0.5528], ["Si", 0.1707, 0.8421, 0.5598], ["Si", 0.0004, 0.0075, 0.5587], ["Si", 0.1659, 0.329, 0.5576], ["Si", 0.3383, 0.6631, 0.5595], ["Si", 0.3307, 0.1606, 0.5581], ["Si", 0.4958, 0.5006, 0.5589], ["Si", 0.6682, 0.8355, 0.5582], ["Si", 0.5047, 0.0029, 0.5576], ["Si", 0.6631, 0.3249, 0.5589], ["Si", 0.8313, 0.6692, 0.5598], ["Si", 0.8249, 0.1659, 0.5581], ["C", 0.169, 0.6694, 0.5483], ["C", 0.3354, 0.9992, 0.5447], ["C", 0.1679, 0.166, 0.5446], ["C", 0.3298, 0.4967, 0.545], ["C", 0.4994, 0.8319, 0.5459], ["C", 0.4989, 0.3334, 0.5473], ["C", 0.6652, 0.666, 0.5459], ["C", 0.8332, 0.0025, 0.5455], ["C", 0.6657, 0.1673, 0.543], ["C", 0.8311, 0.4997, 0.5469], ["C", 0.9998, 0.836, 0.5473], ["C", 0.9988, 0.3323, 0.5459], ["Si", 0.1679, 0.6679, 0.5072], ["Si", 0.3338, 0.0002, 0.5069], ["Si", 0.1673, 0.1664, 0.5068], ["Si", 0.3332, 0.4993, 0.507], ["Si", 0.5001, 0.8329, 0.5074], ["Si", 0.4994, 0.3329, 0.5078], ["Si", 0.6663, 0.6667, 0.5074], ["Si", 0.8328, 0.0002, 0.5072], ["Si", 0.666, 0.1663, 0.5062], ["Si", 0.8322, 0.4995, 0.507], ["Si", 1.0, 0.8347, 0.5079], ["Si", 0.9994, 0.3325, 0.5065], ["C", 0.1667, 0.5, 0.4943], ["C", 0.3333, 0.8333, 0.4943], ["C", 0.1667, 1.0, 0.4943], ["C", 0.3333, 0.3333, 0.4943], ["C", 0.5, 0.6667, 0.4943], ["C", 0.5, 0.1667, 0.4943], ["C", 0.6667, 0.5, 0.4943], ["C", 0.8333, 0.8333, 0.4943], ["C", 0.6667, 1.0, 0.4943], ["C", 0.8333, 0.3333, 0.4943], ["C", 0.0, 0.6667, 0.4943], ["C", 0.0, 0.1667, 0.4943], ["Si", 0.1667, 0.5, 0.4557], ["Si", 0.3333, 0.8333, 0.4557], ["Si", 0.1667, 1.0, 0.4557], ["Si", 0.3333, 0.3333, 0.4557], ["Si", 0.5, 0.6667, 0.4557], ["Si", 0.5, 0.1667, 0.4557], ["Si", 0.6667, 0.5, 0.4557], ["Si", 0.8333, 0.8333, 0.4557], ["Si", 0.6667, 1.0, 0.4557], ["Si", 0.8333, 0.3333, 0.4557], ["Si", 0.0, 0.6667, 0.4557], ["Si", 0.0, 0.1667, 0.4557], ["C", 0.1667, 0.6667, 0.4429], ["C", 0.3333, 0.0, 0.4429], ["C", 0.1667, 0.1667, 0.4429], ["C", 0.3333, 0.5, 0.4429], ["C", 0.5, 0.8333, 0.4429], ["C", 0.5, 0.3333, 0.4429], ["C", 0.6667, 0.6667, 0.4429], ["C", 0.8333, 0.0, 0.4429], ["C", 0.6667, 0.1667, 0.4429], ["C", 0.8333, 0.5, 0.4429], ["C", 0.0, 0.8333, 0.4429], ["C", 0.0, 0.3333, 0.4429], ["Si", 0.1667, 0.6667, 0.4044], ["Si", 0.3333, 0.0, 0.4044], ["Si", 0.1667, 0.1667, 0.4044], ["Si", 0.3333, 0.5, 0.4044], ["Si", 0.5, 0.8333, 0.4044], ["Si", 0.5, 0.3333, 0.4044], ["Si", 0.6667, 0.6667, 0.4044], ["Si", 0.8333, 0.0, 0.4044], ["Si", 0.6667, 0.1667, 0.4044], ["Si", 0.8333, 0.5, 0.4044], ["Si", 0.0, 0.8333, 0.4044], ["Si", 0.0, 0.3333, 0.4044], ["C", 1.0, 0.5, 0.3917], ["C", 0.1667, 0.8333, 0.3917], ["C", 0.0, 0.0, 0.3917], ["C", 0.1667, 0.3333, 0.3917], ["C", 0.3333, 0.6667, 0.3917], ["C", 0.3333, 0.1667, 0.3917], ["C", 0.5, 0.5, 0.3917], ["C", 0.6667, 0.8333, 0.3917], ["C", 0.5, 1.0, 0.3917], ["C", 0.6667, 0.3333, 0.3917], ["C", 0.8333, 0.6667, 0.3917], ["C", 0.8333, 0.1667, 0.3917], ["Si", 1.0, 0.5, 0.3531], ["Si", 0.1667, 0.8333, 0.3531], ["Si", 0.0, 0.0, 0.3531], ["Si", 0.1667, 0.3333, 0.3531], ["Si", 0.3333, 0.6667, 0.3531], ["Si", 0.3333, 0.1667, 0.3531], ["Si", 0.5, 0.5, 0.3531], ["Si", 0.6667, 0.8333, 0.3531], ["Si", 0.5, 1.0, 0.3531], ["Si", 0.6667, 0.3333, 0.3531], ["Si", 0.8333, 0.6667, 0.3531], ["Si", 0.8333, 0.1667, 0.3531], ["C", 0.1667, 0.6667, 0.3403], ["C", 0.3333, 0.0, 0.3403], ["C", 0.1667, 0.1667, 0.3403], ["C", 0.3333, 0.5, 0.3403], ["C", 0.5, 0.8333, 0.3403], ["C", 0.5, 0.3333, 0.3403], ["C", 0.6667, 0.6667, 0.3403], ["C", 0.8333, 0.0, 0.3403], ["C", 0.6667, 0.1667, 0.3403], ["C", 0.8333, 0.5, 0.3403], ["C", 0.0, 0.8333, 0.3403], ["C", 0.0, 0.3333, 0.3403], ["H", 0.1667, 0.6667, 0.3185], ["H", 0.3333, 0.0, 0.3185], ["H", 0.1667, 0.1667, 0.3185], ["H", 0.3333, 0.5, 0.3185], ["H", 0.5, 0.8333, 0.3185], ["H", 0.5, 0.3333, 0.3185], ["H", 0.6667, 0.6667, 0.3185], ["H", 0.8333, 0.0, 0.3185], ["H", 0.6667, 0.1667, 0.3185], ["H", 0.8333, 0.5, 0.3185], ["H", 0.0, 0.8333, 0.3185], ["H", 0.0, 0.3333, 0.3185], ["Si", 0.0037, 0.4964, 0.0002], ["Si", 0.171, 0.8365, 0.0005], ["Si", 0.9942, 0.9949, 0.9973], ["Si", 0.1644, 0.3342, 0.0006], ["Si", 0.3396, 0.6717, 0.9999], ["Si", 0.334, 0.1599, 0.9997], ["Si", 0.5031, 0.4979, 0.9997], ["Si", 0.6621, 0.835, 0.0009], ["Si", 0.4969, 0.0014, 0.0025], ["Si", 0.6672, 0.3357, 0.999], ["Si", 0.8291, 0.6614, 0.0003], ["Si", 0.8338, 0.1686, 0.9992], ["C", 0.1692, 0.6671, 0.0118], ["C", 0.3314, 0.9993, 0.0152], ["C", 0.1659, 0.1649, 0.0105], ["C", 0.3357, 0.5009, 0.0115], ["C", 0.4994, 0.8353, 0.0144], ["C", 0.4984, 0.3304, 0.0127], ["C", 0.6654, 0.6677, 0.0127], ["C", 0.8318, 0.9993, 0.0121], ["C", 0.6666, 0.1689, 0.0122], ["C", 0.8364, 0.4987, 0.0126], ["C", 0.9987, 0.8303, 0.0114], ["C", 0.0003, 0.3321, 0.014], ["Si", 0.1672, 0.6668, 0.0509], ["Si", 0.3328, 0.0001, 0.0523], ["Si", 0.1663, 0.166, 0.0503], ["Si", 0.3341, 0.5003, 0.0508], ["Si", 0.4998, 0.8336, 0.052], ["Si", 0.4994, 0.3322, 0.051], ["Si", 0.6664, 0.6671, 0.0512], ["Si", 0.8332, 0.9998, 0.0507], ["Si", 0.6669, 0.1677, 0.0509], ["Si", 0.8341, 0.4994, 0.051], ["Si", 0.9995, 0.8326, 0.0506], ["Si", 0.9996, 0.3327, 0.0516], ["C", 0.1667, 0.5, 0.064], ["C", 0.3333, 0.8333, 0.064], ["C", 0.1667, 1.0, 0.064], ["C", 0.3333, 0.3333, 0.064], ["C", 0.5, 0.6667, 0.064], ["C", 0.5, 0.1667, 0.064], ["C", 0.6667, 0.5, 0.064], ["C", 0.8333, 0.8333, 0.064], ["C", 0.6667, 1.0, 0.064], ["C", 0.8333, 0.3333, 0.064], ["C", 0.0, 0.6667, 0.064], ["C", 0.0, 0.1667, 0.064], ["Si", 0.1667, 0.5, 0.1026], ["Si", 0.3333, 0.8333, 0.1026], ["Si", 0.1667, 1.0, 0.1026], ["Si", 0.3333, 0.3333, 0.1026], ["Si", 0.5, 0.6667, 0.1026], ["Si", 0.5, 0.1667, 0.1026], ["Si", 0.6667, 0.5, 0.1026], ["Si", 0.8333, 0.8333, 0.1026], ["Si", 0.6667, 1.0, 0.1026], ["Si", 0.8333, 0.3333, 0.1026], ["Si", 0.0, 0.6667, 0.1026], ["Si", 0.0, 0.1667, 0.1026], ["C", 0.1667, 0.6667, 0.1154], ["C", 0.3333, 0.0, 0.1154], ["C", 0.1667, 0.1667, 0.1154], ["C", 0.3333, 0.5, 0.1154], ["C", 0.5, 0.8333, 0.1154], ["C", 0.5, 0.3333, 0.1154], ["C", 0.6667, 0.6667, 0.1154], ["C", 0.8333, 0.0, 0.1154], ["C", 0.6667, 0.1667, 0.1154], ["C", 0.8333, 0.5, 0.1154], ["C", 0.0, 0.8333, 0.1154], ["C", 0.0, 0.3333, 0.1154], ["Si", 0.1667, 0.6667, 0.1539], ["Si", 0.3333, 0.0, 0.1539], ["Si", 0.1667, 0.1667, 0.1539], ["Si", 0.3333, 0.5, 0.1539], ["Si", 0.5, 0.8333, 0.1539], ["Si", 0.5, 0.3333, 0.1539], ["Si", 0.6667, 0.6667, 0.1539], ["Si", 0.8333, 0.0, 0.1539], ["Si", 0.6667, 0.1667, 0.1539], ["Si", 0.8333, 0.5, 0.1539], ["Si", 0.0, 0.8333, 0.1539], ["Si", 0.0, 0.3333, 0.1539], ["C", 1.0, 0.5, 0.1666], ["C", 0.1667, 0.8333, 0.1666], ["C", 0.0, 0.0, 0.1666], ["C", 0.1667, 0.3333, 0.1666], ["C", 0.3333, 0.6667, 0.1666], ["C", 0.3333, 0.1667, 0.1666], ["C", 0.5, 0.5, 0.1666], ["C", 0.6667, 0.8333, 0.1666], ["C", 0.5, 1.0, 0.1666], ["C", 0.6667, 0.3333, 0.1666], ["C", 0.8333, 0.6667, 0.1666], ["C", 0.8333, 0.1667, 0.1666], ["Si", 1.0, 0.5, 0.2052], ["Si", 0.1667, 0.8333, 0.2052], ["Si", 0.0, 0.0, 0.2052], ["Si", 0.1667, 0.3333, 0.2052], ["Si", 0.3333, 0.6667, 0.2052], ["Si", 0.3333, 0.1667, 0.2052], ["Si", 0.5, 0.5, 0.2052], ["Si", 0.6667, 0.8333, 0.2052], ["Si", 0.5, 1.0, 0.2052], ["Si", 0.6667, 0.3333, 0.2052], ["Si", 0.8333, 0.6667, 0.2052], ["Si", 0.8333, 0.1667, 0.2052], ["C", 0.1667, 0.6667, 0.218], ["C", 0.3333, 0.0, 0.218], ["C", 0.1667, 0.1667, 0.218], ["C", 0.3333, 0.5, 0.218], ["C", 0.5, 0.8333, 0.218], ["C", 0.5, 0.3333, 0.218], ["C", 0.6667, 0.6667, 0.218], ["C", 0.8333, 0.0, 0.218], ["C", 0.6667, 0.1667, 0.218], ["C", 0.8333, 0.5, 0.218], ["C", 0.0, 0.8333, 0.218], ["C", 0.0, 0.3333, 0.218], ["H", 0.1667, 0.6667, 0.2398], ["H", 0.3333, 0.0, 0.2398], ["H", 0.1667, 0.1667, 0.2398], ["H", 0.3333, 0.5, 0.2398], ["H", 0.5, 0.8333, 0.2398], ["H", 0.5, 0.3333, 0.2398], ["H", 0.6667, 0.6667, 0.2398], ["H", 0.8333, 0.0, 0.2398], ["H", 0.6667, 0.1667, 0.2398], ["H", 0.8333, 0.5, 0.2398], ["H", 0.0, 0.8333, 0.2398], ["H", 0.0, 0.3333, 0.2398], ["O", 0.5994, 0.2253, 0.789], ["O", 0.0191, 0.9511, 0.7117], ["O", 0.0924, 0.1793, 0.6323], ["O", 0.3526, 0.6457, 0.5921], ["B", 0.2682, 0.0013, 0.6072], ["O", 0.6012, 0.6202, 0.8598], ["O", 0.3738, 0.709, 0.7001], ["O", 0.3656, 0.793, 0.8562], ["B", 0.3566, 0.2378, 0.8053], ["O", 0.5342, 0.0296, 0.5899], ["O", 0.157, 0.3505, 0.9667], ["O", 0.8034, 0.726, 0.6936], ["O", 0.6313, 0.8414, 0.9672], ["Sr", 0.323, 0.3002, 0.9327], ["B", 0.0049, 0.0226, 0.8897], ["Sr", 0.615, 0.8524, 0.8731], ["Sr", 0.5921, 0.7527, 0.671], ["B", 0.081, 0.1749, 0.6051], ["B", 0.6284, 0.0225, 0.642], ["B", 0.3409, 0.9892, 0.9579], ["B", 0.8943, 0.5281, 0.794], ["O", 0.0942, 0.0559, 0.9092], ["B", 0.7252, 0.8652, 0.617], ["Sr", 0.2867, 0.8613, 0.6732], ["B", 0.1804, 0.3996, 0.7532], ["O", 0.0944, 0.2652, 0.7496], ["O", 0.6539, 0.1519, 0.6301], ["O", 0.392, 0.2322, 0.8876], ["Sr", 0.787, 0.492, 0.6781], ["O", 0.916, 0.4234, 0.7895], ["Sr", 0.4877, 0.2988, 0.6291], ["Sr", 0.8572, 0.7347, 0.8442], ["O", 0.8696, 0.6282, 0.7996], ["B", 0.402, 0.4006, 0.6786], ["O", 0.5373, 0.9543, 0.6621], ["B", 0.1372, 0.1901, 0.8327], ["O", 0.4965, 0.5407, 0.9036], ["O", 0.8763, 0.285, 0.8926], ["O", 0.4681, 0.9924, 0.9698], ["B", 0.4921, 0.5271, 0.8749], ["O", 0.5269, 0.4922, 0.9663], ["O", 0.0083, 0.0421, 0.5917], ["B", 0.4979, 0.8042, 0.9551], ["O", 0.7716, 0.7787, 0.6288], ["O", 0.3385, 0.1281, 0.9662], ["B", 0.3225, 0.2715, 0.8695], ["O", 0.266, 0.5327, 0.7561], ["O", 0.168, 0.4692, 0.696], ["O", 0.4079, 0.2727, 0.7787], ["O", 0.1498, 0.3051, 0.5907], ["O", 0.1389, 0.8871, 0.8268], ["O", 0.3544, 0.0028, 0.718], ["Sr", 0.8121, 0.2161, 0.7562], ["B", 0.5118, 0.2394, 0.7702], ["O", 0.7259, 0.8734, 0.8271], ["B", 0.7717, 0.6544, 0.6187], ["O", 0.8781, 0.4351, 0.7238], ["O", 0.8901, 0.9686, 0.876], ["O", 0.7991, 0.6315, 0.9672], ["B", 0.1552, 0.2985, 0.6498], ["B", 0.5722, 0.2241, 0.8177], ["O", 0.8281, 0.6667, 0.5924], ["O", 0.0097, 0.5409, 0.9046], ["O", 0.1978, 0.1644, 0.8567], ["O", 0.5094, 0.863, 0.9291], ["B", 0.4249, 0.5881, 0.6075], ["Sr", 0.275, 0.9673, 0.8735], ["O", 0.3707, 0.6971, 0.9662], ["O", 0.7288, 0.7516, 0.9157], ["B", 0.9123, 0.8378, 0.7031], ["O", 0.6583, 0.2269, 0.837], ["B", 0.6675, 0.4958, 0.9568], ["O", 0.0131, 0.1834, 0.8318], ["B", 0.7569, 0.9518, 0.8062], ["B", 0.989, 0.5591, 0.7276], ["O", 0.2374, 0.9371, 0.7788], ["B", 0.6384, 0.6107, 0.9159], ["B", 0.2605, 0.6774, 0.8467], ["O", 0.7277, 0.5387, 0.6339], ["O", 0.6736, 0.8395, 0.5909], ["Sr", 0.926, 0.3409, 0.8407], ["O", 0.0895, 0.6867, 0.7311], ["O", 0.3156, 0.1342, 0.5913], ["O", 0.6577, 0.2938, 0.5916], ["O", 0.6669, 0.5041, 0.9271], ["O", 0.6671, 0.3664, 0.9661], ["O", 0.5134, 0.3777, 0.6768], ["O", 0.5103, 0.2152, 0.743], ["B", 0.1854, 0.9086, 0.8027], ["O", 0.9781, 0.9772, 0.9647], ["O", 0.1914, 0.8704, 0.5926], ["B", 0.3141, 0.5648, 0.6979], ["O", 0.0552, 0.3697, 0.9268], ["O", 0.7153, 0.961, 0.6336], ["O", 0.7778, 0.0211, 0.7845], ["O", 0.1547, 0.5663, 0.8374], ["O", 0.4102, 0.5108, 0.6951], ["O", 0.0321, 0.7539, 0.8848], ["Sr", 0.2114, 0.1017, 0.7424], ["B", 0.9743, 0.3964, 0.9072], ["O", 0.4786, 0.5065, 0.5922], ["O", 0.2003, 0.864, 0.9672], ["Sr", 0.3415, 0.7866, 0.7459], ["O", 0.2787, 0.3159, 0.6622], ["O", 0.2976, 0.0146, 0.6332], ["O", 0.3555, 0.9787, 0.9285], ["O", 0.5298, 0.0233, 0.8945], ["O", 0.5741, 0.0298, 0.7375], ["O", 0.8607, 0.5226, 0.866], ["Sr", 0.8259, 0.0232, 0.9343], ["B", 0.0988, 0.4778, 0.6721], ["O", 0.0246, 0.4843, 0.9668], ["B", 0.9667, 0.6055, 0.8839], ["B", 0.0683, 0.3971, 0.9541], ["B", 0.484, 0.0774, 0.731], ["O", 0.0881, 0.3778, 0.6521], ["O", 0.224, 0.219, 0.8091], ["Sr", 0.6544, 0.3014, 0.888], ["Sr", 0.9882, 0.7902, 0.9344], ["B", 0.4662, 0.9584, 0.9179], ["O", 0.8017, 0.1735, 0.5905], ["B", 0.6653, 0.1608, 0.601], ["O", 0.4382, 0.2151, 0.8241], ["O", 0.363, 0.4134, 0.8643], ["O", 0.048, 0.5678, 0.6691], ["O", 0.8437, 0.1832, 0.9669], ["O", 0.4457, 0.6041, 0.6337]]}, "definitions": "The barrier for holes is the channel's valence edge less the insulator's, and that for electrons is the insulator's conduction edge less the channel's. By our own rule, the glass's valence edge passes over one filled level for every 20 anions, which in oxides usually puts it 0.2 to 0.7 eV under the highest, and with nitrogen can put it further. Its conduction edge passes over up to as many empty levels that are spread over fewer than ten atoms.", "run_times": ["r²SCAN and HSE06 on the channel's crystal (8 atoms): 8 s on 16 vCPUs (Intel Xeon).", "melt, quench and vibrations of the glass with PET-MAD, 6 runs (122 atoms): 3,415 to 3,608 s each on 4 vCPUs (AMD EPYC).", "r²SCAN relaxation of the glass in the DFT code, 6 runs (122 atoms): 306 to 1,105 s each on 16 vCPUs (AMD EPYC, Intel Xeon).", "levels of the glass in the DFT code, once with HSE06 and twice with dielectric-dependent PBE0, 6 runs (122 atoms): 267 to 363 s each on 16 vCPUs (AMD EPYC).", "melt and quench of the insulator on the channel with PET-MAD, 10 runs (295 atoms): 872 to 2,196 s each on 16 vCPUs (AMD EPYC, Intel Xeon).", "r²SCAN relaxation of the stack in the DFT code, 10 runs (391 atoms): 268 to 475 s each on 16 vCPUs (AMD EPYC, Intel Xeon)."]}